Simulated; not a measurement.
{"formula": "TiPt5Sb", "space_group": "P4/mmm", "property": "Bader charges", "method": {"name": "r²SCAN, with Bader's analysis of the density", "program": "our DFT code", "known_error": "In our tests on over 100 crystals, our DFT code's and VASP's mean charges of an element differed by 0.01 e in the median, and by about 0.3 e at most, in perchlorates, where our DFT code's match a calculation with all the electrons."}, "notes": ["A Bader charge is not an oxidation state: in a salt it's usually smaller, and in an alloy it also counts how the atoms share the space.", "Our own script averages the atoms' charges, and gives any maximum of the density on a bond between two like atoms of a non-metal or metalloid to those atoms.", "Electrons between the atoms, as in an electride, count as an atom's unless the density has a maximum there.", "The values leave out spin–orbit coupling."], "values": {"mean_charges_e": {"Ti": 1.72, "Pt": -0.52, "Sb": 0.86}, "mean_basin_volumes_Å3": {"Ti": 8.8, "Pt": 18.5, "Sb": 17.7}}, "structure": {"cell": {"a": 3.954, "c": 7.6}, "sites": [["Ti", "1a", 0, 0, 0], ["Pt", "1c", 0.5, 0.5, 0], ["Pt", "4i", 0, 0.5, 0.2525], ["Sb", "1d", 0.5, 0.5, 0.5]], "relaxed_in": "r²SCAN", "starting_structure": "a calculated one, made by putting other elements into a structure from the Materials Project or the Crystallography Open Database and relaxing it with the learned potential PET-OMat"}, "ground_state": {"method": "r²SCAN", "program": "our DFT code", "energy_above_hull_meV_per_atom": 13, "magnetic_order": "none"}, "run_times": {"this_property": ["Our DFT code, r²SCAN single point with Bader charges (7 atoms, 810 k-points): 19 s on 4 vCPUs (AMD EPYC)."]}}